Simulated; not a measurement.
{"property": "core-level binding energies and their shifts (XPS)", "surface": "Ru(0001), with a quarter layer of O in hcp hollows (2×2)", "species": "AlH3(NMe3) (trihydrido(trimethylamine)aluminium), adsorbed whole. 1 of its H is bonded to 1 Ru of the surface; its Al is bonded to 1 O of the surface.", "structure_from": "r²SCAN+rVV10 in our DFT code relaxed it, after a search with a learned potential. It's the lowest structure found in which the adsorbate stays whole, but the search also met a lower product of a reaction. In that functional it lies at -2.25 eV from the clean slab and the free adsorbate.", "series": ["Core levels after adsorption of compounds of Al on Ru(0001), with a quarter layer of O in hcp hollows (2×2), changing the ligands", "Core levels after adsorption of AlH3(NMe3) on the metals, nitrides and oxides that meet in selective deposition, changing the surface", "Core levels after adsorption of AlH3(NMe3) on Ru(0001), changing how the surface is ended"], "slab": "The slab was cut from the bulk crystal, with 4 atomic layers. The lowest 2 are held at the bulk's places. Here its cell has 64 Ru, 4 O, Al, 12 H, 3 C and N in all, on 1.01 nm², which makes 0.99 of the added species per nm².", "definition": "A binding energy is the energy that takes one electron out of that atom's core shell, with the other electrons relaxed and the nuclei held, as in the main line of an X-ray photoelectron spectrum (XPS). It counts from the Fermi level. For a shift from a gas, the clean face's work function is added. A shift is this line less the other, so that a positive one is a higher binding energy. Its initial-state part is the change in the depth of the shell's Kohn–Sham level without a hole, and its final-state part is the rest, which is negative where the hole is better screened. Satellites, multiplets and vibrations are left out.", "method": "Plane-wave PAW DFT in VASP 6.6.1, in r²SCAN, RPBE and PBEsol, all on that one structure, with a cutoff of 450 eV, real-space projectors, Gaussian smearing of 0.15 eV, a shifted 3×3 mesh, and the Coulomb kernel cut off across the vacuum. The PAW files are Ru, O, Al_GW, H, C and N_GW. Each energy is the difference of two self-consistent total energies, with and without the hole (ΔSCF). The hole is spherical and has no spin, and the rest of the core is frozen. The runs have no spin. The electron goes to the Fermi level. Our own classical correction, for a charge and its mirror image with the calculated dipole, takes out the repulsion of the hole's periodic images. Charges are Bader's, from critic2, and count the hole's own. They're only a rough guide to a shift, since a hole makes its atom's basin swell, and the border between two atoms of one element moves easily. So a species' gain of Bader electrons overstates what the hole draws from the slab, most of all where its atom is bonded to the surface. A bond here is a distance within about 0.4 Å of the sum of two covalent radii. For H that is 0.3 Å, but one of the species' that bridges to the surface stays bonded until it's about a fifth further off than in the free molecule.", "scale": "The calculation gives only differences, so each functional is made to match one measured line of each element, which no shift depends on: Al 2p3/2 at 72.7 eV from the Fermi level in aluminium (as given by Preobrajenski et al., 2021); N 1s at 405.52 eV in NH3 gas (as given by Jana and Herbert, 2023); C 1s at 290.84 eV in CH4 gas (as given by Wang and Chong, 2025); O 1s at 539.9 eV in H2O gas (as given by Ozaki et al., 2016); Ru 3d5/2 at 280 eV from the Fermi level in ruthenium (as given by the X-Ray Data Booklet).", "known_errors": "Our lab check was on faces of metals, clean and with atoms or small molecules. r²SCAN missed 19 measured shifts of the substrate's own top atoms by 0.07 eV on average, or 20% of their mean size (RPBE by 0.06 eV and PBEsol by 0.06 eV), and by 0.1 at most, and had the right sign in 15 of the 15 of 0.2 eV or more. It missed 34 binding energies by 0.20 eV on average, or 0.05% (RPBE by 0.26 eV and PBEsol by 0.27 eV), and by 0.7 at most. In a change of those from one species or surface to another it missed by 0.29 eV, or 23% of the changes' mean size. That met our own marks. It had no case like this one, with such a species on this sort of substrate, so these values' errors may be larger. The scale of Al is set in a metallic crystal, and carries over to other materials less well. On such scales r²SCAN's binding energies of gases were off from measurements by -0.1 to +0.1 eV for Sn, -1.2 to -0.3 eV for Ti, -1.1 to -0.3 eV for Cr, +0.3 to +0.4 eV for Fe and +0.2 to +0.9 eV for Co (at most 0.3%), and no other element was tested. A distance between such a line and another element's has that error too, and shifts between like compounds should be surer. On the molecules by which we chose the PAW files, r²SCAN's shifts differed on average from those of all-electron PySCF, whose whole core relaxes, by 0.15 eV for Al (6%; 6 molecules; 0.09 eV in the final-state part alone), 0.04 eV for N (1%; 8 molecules; 0.02 eV in the final-state part alone), 0.05 eV for C (1%; 10 molecules; 0.03 eV in the final-state part alone), 0.03 eV for O (2%; 8 molecules; 0.05 eV in the final-state part alone) and 0.34 eV for Ru (5%; 3 molecules; 0.07 eV in the final-state part alone). In tests on Al, Cu or Ru, a line moved by 0.02 eV on average and 0.07 at most with the holes twice as far apart, at the same coverage (6 holes, in PBEsol); by 0.01 eV on average and 0.02 at most with a finer k-mesh (6 holes, in PBEsol); by 0.04 eV on average and 0.14 at most with a cutoff of 600 eV and exact projectors (6 holes, in r²SCAN). At the top of a tall species the holes' distance moved one by 0.11 eV. No thicker slab of a metal was tested. No shift of a surface species from a free molecule was checked against measurements, and such a one also has the error of the face's vacuum level. The lines are for this coverage, and include the field of the species in the other cells. In three PBEsol tests outside metals, a quarter of the coverage moved a line by 0.14 to 0.37 eV, or 14 to 27% of the species' change to the vacuum level. A line also depends on its structure: bonds 0.02 Å shorter moved one molecule's Hf 4f by 0.22 eV.", "substrate": {"about": "Its own lines are of a hole in a supercell of 96 atoms of the bulk crystal, at the slab's calculated lattice. The scales' crystals have lattices of their own, so even a pure metal's line can differ a little from the one that sets its scale.", "binding_energy_eV": {"Ru 3d5/2": {"r²SCAN": 279.99, "RPBE": 280.0, "PBEsol": 279.99}}, "clean_face's_work_function_eV": {"r²SCAN": 5.21, "RPBE": 5.02, "PBEsol": 5.3}, "work_function_with_the_species_in_r²SCAN_eV": 4.11}, "lines": [{"line": "Al 2p3/2", "atom": "Al1", "which_is": "Al in AlH3(NMe3), bonded to 3 H and N, and to O of the surface", "atoms_like_it_with_itself": 1, "bond_lengths_ang": {"H": [1.6, 1.6, 1.83], "N": [2.14], "surface O": [1.99]}, "height_over_the_clean_face's_outermost_heavy_atom_ang": 1.5, "binding_energy_eV": {"r²SCAN": 72.93, "RPBE": 72.97, "PBEsol": 72.81}, "shifts": [{"from": "free AlH3(NMe3)'s Al bonded to 3 H and N", "eV": {"r²SCAN": -0.34, "RPBE": -0.46, "PBEsol": -0.32}, "initial-state_part_in_r²SCAN_eV": 1.97, "final-state_part_in_r²SCAN_eV": -2.31}], "in_r²SCAN": {"bader_charge_without_and_with_the_hole_e": [2.28, 2.19], "species'_gain_of_bader_electrons_with_the_hole": 0.56, "correction_for_the_hole's_images_already_included_eV": -0.06}}, {"line": "N 1s", "atom": "N2", "which_is": "N in AlH3(NMe3), bonded to 3 C and Al", "atoms_like_it_with_itself": 1, "bond_lengths_ang": {"C": [1.47, 1.47, 1.47], "Al": [2.14]}, "height_over_the_clean_face's_outermost_heavy_atom_ang": 2.9, "doubt": "With a hole in every cell the work function is under 2 eV, so the species probably draws too many electrons. In one such test, putting the holes twice as far apart cut those by 30%, and the line by 0.11 eV.", "binding_energy_eV": {"r²SCAN": 400.18, "RPBE": 400.29, "PBEsol": 400.29}, "shifts": [{"from": "free AlH3(NMe3)'s N bonded to 3 C and Al", "eV": {"r²SCAN": -1.17, "RPBE": -1.21, "PBEsol": -1.11}, "initial-state_part_in_r²SCAN_eV": 0.36, "final-state_part_in_r²SCAN_eV": -1.53}], "in_r²SCAN": {"bader_charge_without_and_with_the_hole_e": [-1.24, -1.18], "species'_gain_of_bader_electrons_with_the_hole": 0.36, "correction_for_the_hole's_images_already_included_eV": -0.33}}, {"line": "C 1s", "atom": "C3", "which_is": "C in AlH3(NMe3), bonded to 3 H and N", "atoms_like_it_with_itself": 3, "bond_lengths_ang": {"H": [1.09, 1.09, 1.1], "N": [1.47]}, "height_over_the_clean_face's_outermost_heavy_atom_ang": 2.9, "doubt": "With a hole in every cell the work function is under 2 eV, so the species probably draws too many electrons. In one such test, putting the holes twice as far apart cut those by 30%, and the line by 0.11 eV.", "binding_energy_eV": {"r²SCAN": 285.75, "RPBE": 285.86, "PBEsol": 285.69}, "shifts": [{"from": "free AlH3(NMe3)'s C bonded to 3 H and N", "eV": {"r²SCAN": -1.17, "RPBE": -1.18, "PBEsol": -1.11}, "initial-state_part_in_r²SCAN_eV": 0.29, "final-state_part_in_r²SCAN_eV": -1.46}], "in_r²SCAN": {"bader_charge_without_and_with_the_hole_e": [0.3, -0.79], "species'_gain_of_bader_electrons_with_the_hole": 0.34, "range_of_the_like_atoms'_initial-state_shifts_from_this_one_eV": [-0.01, 0.24], "correction_for_the_hole's_images_already_included_eV": -0.29}}, {"line": "O 1s", "atom": "O4", "which_is": "surface O bonded to 3 Ru, and to Al of the species", "atoms_like_it_with_itself": 1, "bond_lengths_ang": {"Ru": [2.05, 2.05, 2.08], "species Al": [1.99]}, "height_over_the_clean_face's_outermost_heavy_atom_ang": 0.1, "binding_energy_eV": {"r²SCAN": 530.35, "RPBE": 530.43, "PBEsol": 530.67}, "in_r²SCAN": {"bader_charge_without_and_with_the_hole_e": [-1.11, -0.79], "correction_for_the_hole's_images_already_included_eV": 0.0}}, {"line": "Ru 3d5/2", "atom": "Ru5", "which_is": "surface Ru bonded to H and 9 Ru", "atoms_like_it_with_itself": 1, "bond_lengths_ang": {"H": [1.68], "Ru": "2.58 to 2.74"}, "height_over_the_clean_face's_outermost_heavy_atom_ang": -1.2, "binding_energy_eV": {"r²SCAN": 279.65, "RPBE": 279.68, "PBEsol": 279.67}, "shifts": [{"from": "the substrate's own line", "eV": {"r²SCAN": -0.34, "RPBE": -0.31, "PBEsol": -0.32}, "initial-state_part_in_r²SCAN_eV": -0.37, "final-state_part_in_r²SCAN_eV": 0.03}], "in_r²SCAN": {"bader_charge_without_and_with_the_hole_e": [0.01, -0.3], "correction_for_the_hole's_images_already_included_eV": 0.0}}], "agreement_of_the_functionals": {"shifts_whose_sign_they_agree_on": 4, "shifts_whose_sign_they_disagree_on": 0, "their_mean_span": "0.08 eV, or 11% of the shifts' mean size"}, "clean_face's_top_atoms'_binding_energies_in_r²SCAN_eV": ["O bonded to 3 Ru, 0.0 Å deep: 530.12", "Ru bonded to O and 9 Ru, 1.1 Å deep: 280.10", "Ru bonded to 9 Ru, 1.2 Å deep: 279.49", "Ru bonded to 12 Ru, 3.2 Å deep: 280.20"], "structure": {"about": "In Å, with z along the outward normal. The atoms with lines are numbered, and the rest of the species and the slab's nearest atoms follow.", "cell_ang": [[10.788, 0.0, 0.0], [-5.394, 9.343, 0.0], [0.0, 0.0, 23.0]], "atoms": ["Al1 0.00 0.00 0.00", "N2 1.35 0.79 1.45", "C3 2.65 0.10 1.42", "O4 -1.22 -0.74 -1.39", "Ru5 1.38 0.77 -2.67", "H 1.36 0.72 -0.99", "H -1.09 1.10 0.40", "H 0.32 -1.48 0.52", "C 0.69 0.53 2.74", "C 1.56 2.24 1.29", "H -0.27 1.05 2.77", "H 0.52 -0.54 2.85", "H 1.31 0.88 3.57", "H 0.59 2.74 1.24", "H 2.13 2.64 2.14", "H 2.10 2.43 0.37", "H 3.29 0.44 2.24", "H 2.48 -0.98 1.50", "H 3.15 0.30 0.47", "Ru 0.15 -1.61 -2.63", "Ru -1.30 0.90 -2.63", "Ru -2.70 -1.57 -2.60", "O 4.12 -0.78 -1.48", "O 1.41 3.93 -1.48", "Ru 1.42 -0.80 -4.72", "Ru 0.03 1.59 -4.72", "Ru 2.78 1.58 -4.71", "Ru 2.69 -1.60 -2.62", "Ru -0.02 3.10 -2.62", "Ru 4.11 0.88 -2.61", "Ru 2.84 3.08 -2.61", "Ru -1.28 -0.76 -4.75", "Ru -1.29 -3.87 -2.71", "Ru -3.98 0.79 -2.71"]}, "run_times": ["the ground state of a slab in VASP, in PBEsol and then RPBE and then r²SCAN (85 atoms): 1,159 s on 16 vCPUs (AMD EPYC).", "a core hole of a slab in VASP, in PBEsol and then RPBE and then r²SCAN, 5 runs (85 atoms): 1,395 to 3,255 s each on 16 vCPUs (AMD EPYC, Intel Xeon)."]}